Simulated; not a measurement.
{"formula": "YMnCrO6", "space_group": "P-31c", "property": "refractive index and optical absorption", "method": {"name": "r²SCAN+U by independent particles, moved to HSE06's gap, without excitons, local fields, phonons or spin–orbit coupling", "program": "dft", "known_error": "We have no test on magnets, and in our tests on 54 other crystals with direct gaps over 1.2 eV, it missed the refractive index measured below the gap by 3% on average."}, "notes": ["HSE06 can hold up moments and open a false gap in a compound that is really a metal, as many with one d electron or a mixed valence are.", "The onsets share the error of HSE06's gap. In our tests on 44 magnetic insulators of 3d metals, HSE06 missed the measured gap, mostly an edge of absorption, by 0.7 eV on average, and was usually too wide.", "The remaining notes are on the crystal's structure and ground state.", "In our tests on oxides, the gap in r²SCAN with a U missed measured ones by 0.5 eV on average, and was about as often too wide as too narrow.", "r²SCAN+U can choose the wrong magnetic order, or give one to a crystal that really has none."], "caution": "Some of these results are doubtful; see the notes after them.", "values": {"refractive_index_at_long_wavelengths": 2.59, "electronic_permittivity": 6.69, "refractive_index_at_589_nm": 3.26, "birefringence_at_long_wavelengths": 0.147, "birefringence_at_589_nm": 0.005, "abbe_number": null, "onset_of_direct_absorption_at_1_per_μm_eV": 1.9, "onset_above_band_gap_eV": 0.05, "onset_of_direct_absorption_at_10_per_μm_eV": 2.04, "direct_absorption_at_589_nm_per_μm": 19, "efficiency_of_an_ideal_solar_cell_0.5_μm_thick_by_direct_absorption_percent": 24.0}, "structure": {"cell": {"a": 4.909, "c": 9.695}, "sites": [["Y", "2b", 0, 0, 0], ["Mn", "2c", "1/3", "2/3", 0.25], ["Cr", "2d", "2/3", "1/3", 0.25], ["O", "12i", 0.0032, 0.3726, 0.643]], "relaxed_in": "r²SCAN+U (U = 1.7 eV on Mn and 1 eV on Cr)", "starting_structure": "a calculated one from the Open Quantum Materials Database"}, "ground_state": {"method": "r²SCAN+U", "program": "dft", "energy_above_hull_meV_per_atom": 91, "magnetic_order": "ferromagnetic"}, "notes_on_the_results": {"notes": ["Every transition is moved up by 1.43 eV, which makes the least direct gap 1.90 eV, as in HSE06. The band gap in HSE06 is 1.85 eV, and without phonons nothing is absorbed between the two.", "The transition across r²SCAN+U's least direct gap, at M, is forbidden or nearly so: its Kane energy 2|p|²/m is under 0.01 eV. No transition at that point up to 3.0 eV higher has a mean Kane energy of 1 eV.", "The polarisations' onsets lie close together: their spread, from where one reaches 1 per μm to where all do, is 0.03 eV.", "Up to 9 eV, the mean ε₂, smoothed by 0.1 eV, has 6 peaks, of which the lowest in energy and the most prominent are 5.1 at 2.2 eV, 5.8 at 2.8 eV, 6.7 at 5.9 eV and 7.6 at 7.2 eV.", "Light of 589 nm lies above the direct gap, so the index there is the real part of a complex one, which we haven't tested and which can change fast with the wavelength. The mean index doesn't rise from 656 nm to 486, where it is 3.23 and 2.95, so it has no Abbe number.", "Sunlight (AM1.5G) offers 18.3 mA/cm² above the band gap of 1.85 eV, of which a film 500 nm thick on a mirror, with no reflection at its front, absorbs 16.9. With only the radiative loss of a perfect absorber with that gap, a film's efficiency would be 24.0%. That is as uncertain as the absorption near the edge.", "The shift exceeds the gap that it corrects, so the strength of the absorption near the edge is uncertain. Where that absorption is strong, the index is uncertain too, even at long wavelengths. In a magnet one shift for all transitions is crude, and those within an ion's own shell, which colour many such crystals, are missing."]}, "run_times": {"this_property": ["HSE06 single point with band energies (18 atoms, 48 k-points, bands at 4 k-points, spin-polarised): 54 s on 16 vCPUs (AMD EPYC).", "r²SCAN+U single point with independent-particle optics (18 atoms, 256 k-points, 158 bands, k·p interpolation between the k-points, spin-polarised): 55 s on 16 vCPUs (AMD EPYC).", "r²SCAN+U single point with independent-particle optics (18 atoms, 256 k-points, 1 k-point for the optics, 51 empty bands, spin-polarised): 32 s on 16 vCPUs (AMD EPYC).", "Together these used 38 vCPU-minutes."]}}